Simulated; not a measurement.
{"formula": "Cr2Ni9Cu", "space_group": "P4/mmm", "property": "orbital make-up of the electronic states", "method": {"name": "r²SCAN, with Löwdin's projections of the states", "program": "our DFT code", "known_error": "In our tests on 61 crystals, our DFT code and VASP agreed within 0.05 eV on a centre and 1 point on a share nine times in ten, but another choice of orbitals often changes a share by 10 to 60% of itself, and typically moves a centre by 0.1 eV, or by 0.3 for an early metal's d and 0.7 for a metal's p."}, "notes": ["Our DFT code projects the states on free atoms' orbitals, made orthogonal by Löwdin's method, and our own script averages over energy, so counts and shares are approximate.", "A shell's centre is the mean energy of the middle 80% of its filled states, over all its element's atoms, and its marks are the means around their 10% and 90% points. Its count includes its share of the bonds, so a formally empty shell has one too.", "Energies are from the Fermi level, and states are counted down to −12 eV, or −17 for Cr 3d. A shell may have gaps between its marks, so its centre is a mean and needn't be a level. Weight in a distant band can pull a mark far out, and the centre too.", "Densities of states are of both spins, and are converged to about 5%, except beside narrow peaks and in dips. Those at the Fermi level are averaged over about 0.1 eV, so beside a steep edge they take in its tail.", "The rest of the states lies in shells that aren't named, such as most elements' outer s, or in no orbital, as between the atoms. Most metals' empty p shells aren't projected on, so their neighbours' counts and shares take in part of that weight.", "The remaining notes are on the crystal's structure and ground state.", "r²SCAN puts the magnetic metals Cr, Fe and Co too low in energy beside many of their compounds, so one that has been made can seem unstable, most of all where that element is among its competing phases.", "r²SCAN can give a metal moments that are too large, or that the real one lacks, and can choose the wrong order."], "caution": "The crystal's structure or ground state is in some doubt; see the notes after the results.", "structure": {"cell": {"a": 3.522, "c": 10.567}, "sites": [["Cr", "2g", 0, 0, 0.3313], ["Ni", "1c", 0.5, 0.5, 0], ["Ni", "2e", 0, 0.5, 0.5], ["Ni", "2h", 0.5, 0.5, 0.3322], ["Ni", "4i", 0, 0.5, 0.1649], ["Cu", "1a", 0, 0, 0]], "relaxed_in": "r²SCAN", "starting_structure": "a calculated one from the Alexandria database"}, "values": {"filled_shells": {"Cr 3d": {"electrons_per_atom": 5.1, "centre_eV": -2.48, "lower_mark_eV": -4.7, "upper_mark_eV": -0.4}, "Ni 3d": {"electrons_per_atom": 8.8, "centre_eV": -2.14, "lower_mark_eV": -4.0, "upper_mark_eV": -0.6}, "Cu 3d": {"electrons_per_atom": 9.7, "centre_eV": -2.98, "lower_mark_eV": -4.4, "upper_mark_eV": -1.2}}, "states_at_the_fermi_level_per_eV_per_atom": 0.99, "mean_states_per_eV_per_atom_in_ranges_from_the_fermi_level": {"−1.5 to 0 eV": 1.81, "−0.3 to 0 eV": 1.16, "0 to 0.3 eV": 1.04, "0 to 1.5 eV": 0.64}, "shares_at_the_fermi_level_percent": {"Ni 3d": 70, "Cr 3d": 20, "Cu 3d": 3, "the rest": 8}, "states_at_the_fermi_level_per_eV_per_atom_of_its_element": {"Cr 3d": 1.18, "Ni 3d": 0.92, "Cu 3d": 0.31}}, "ground_state": {"method": "r²SCAN", "program": "our DFT code", "energy_above_hull_meV_per_atom": 34, "magnetic_order": "ferrimagnetic"}, "notes_on_the_results": {"notes": ["Within 1.5 eV of the Fermi level the density of states, per eV and atom and averaged over about 0.1 eV, is highest (2.55) at the lower end of that range. Within 1.5 eV of the Fermi level it is lowest (0.42) at +1.25 eV.", "The remaining notes are on the crystal's structure and ground state.", "In its magnetic order, a distortion shifts atoms by up to 0.02 Å, which is averaged out in the structure that is given."]}, "run_times": {"this_property": ["Our DFT code, r²SCAN single point with density of states (24 atoms, 196 k-points, 1,183-point k-mesh for the density of states, spin-polarised): 2.5 min on 16 vCPUs (AMD EPYC)."]}}